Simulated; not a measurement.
{"material": "amorphous SiO₂/largely crystalline HfO₂ with an oxide layer of 50% Nb and 50% W", "family": "dipole layers between amorphous silica and largely crystalline hafnia", "design": {"dopant": "W", "codopant": "Nb", "share": 50}, "added_cations_1e14_per_cm2": {"Nb": 3.63, "W": 3.63}, "method": "Learned potentials made this structure. NEP89 quenched the two films, and PET-MAD relaxed them, and then, with every mass set to 25 u, melted the middle of the stack at 5000 K, held it at 3200 K for 4.5 ps, cooled it to 1400 K in 9 ps and then to 100 K, and relaxed it. r²SCAN at 500 eV (PAW, Γ point, dipole correction) then relaxed it for up to 12 steps, towards 0.12 eV/Å. Atoms tagged 0 stayed where the potentials put them, and those tagged 2 moved as one body. The undoped stacks' and crystalline oxides' values were calculated beforehand in the DFT code, with the same PAW files. A threshold shift is the vacuum step of a blank, which is the same stack with a layer of HfO₂, less this stack's.", "check_against_measurements": "This method missed its check: for six elements, differences between mean shifts were 0.32 V off, where 0.25 was allowed and predicting no change gives 0.44. That supports a large change's direction, and not its size. The other quantities are unchecked. No measured shift was compared for Nb. No measured shift was compared for W.", "limits": "There is no silicon channel, gate metal or fixed charge, and the layer was put at the interface by hand. The potentials have no explicit long-range electrostatics. PET-MAD's energies favour large dipoles more than r²SCAN's do, so it probably exaggerates differences between layers. The slab's free faces can set its gap. The melt's height is fixed by an assumed volume for each oxide, which the added thickness mostly repeats.", "note": "This is one small glass. Its step scatters from glass to glass by 0.6 to 1.2 V, depending on the layer, so only the mean of many is a prediction. A state's shares are as the DFT code divides it among the atoms, and another division would give other shares.", "zero_of_the_shifts": "The blank only adds HfO₂ to HfO₂, which should shift nothing, yet its vacuum step lies 0.26 ± 0.05 V from that of the stack with no layer, for an unknown cause. So the zero of these shifts is unsure by about that much, and those from the blank were mostly more negative than the measured ones. This layer's mean shift is negative from the blank and positive from the stack with no layer, so the calculation doesn't show which way it moves a threshold.", "threshold_shift_of_all_cells_V": {"mean": -0.251, "standard_error": 0.067, "cells": 125, "mean_from_the_stack_with_no_layer": 0.015}, "r2SCAN": {"vacuum_step_hafnia_less_silica_eV": -1.22, "slab_gap_eV": 2.847, "highest_filled_state_shares": {"O": 0.96, "Si": 0.0, "Hf": 0.04, "Nb": 0.0, "W": 0.0}, "lowest_empty_state_shares": {"O": 0.35, "Si": 0.0, "Hf": 0.05, "Nb": 0.23, "W": 0.37}, "threshold_shift_V": -0.119, "largest_force_left_eV_per_angstrom": 0.089, "dopants": {"Nb": {"effective_coordination_number": 4.54, "oxygen_bond_angstrom": 1.907, "share_of_its_oxygens_on_Si": 0.35, "share_of_its_oxygens_on_Hf": 0.41}, "W": {"effective_coordination_number": 4.53, "oxygen_bond_angstrom": 1.828, "share_of_its_oxygens_on_Si": 0.05, "share_of_its_oxygens_on_Hf": 0.68}}, "Si_O_Si_bridges": 44, "oxygens_on_one_Si": 8, "O_O_bonds": 0}, "structure_from_the_learned_potentials": {"cell_angstrom": [10.5, 10.5, 31.0], "elements": "O Si O O O O Si O O O Si O O O Si O O Si O Si O Si O O O Si O Si Si O Si Si O O O O Si O O O O O Si O O O O O Si Si Si Si O O O O O O O O Si O O Si Si Si O O Si O Si O Hf O O O Hf Hf Hf O O O Hf Hf O O O Hf Hf O O Hf O O O O Hf O O Hf Hf Hf O O O O O O Hf O Hf O O O O O Hf O Hf Hf O Hf O Hf O O O O O O Hf O Hf O O O O O Hf Hf O O O O O O Nb O Nb O W O O Nb W O O Nb O O O O O O W O O O O O O W O O", "tags": "101011110110010110111010100010111101110000100001001010100100000101101100222222211122122112121111122112221122211121212121212121212211221212111211111111111111111111111111111111", "positions_angstrom": [[3.845, 0.249, 17.099], [9.276, 6.598, 9.112], [1.334, 9.703, 10.298], [2.996, 5.014, 5.395], [6.654, 3.412, 10.388], [8.54, 7.557, 12.972], [9.854, 4.145, 13.983], [9.23, 9.498, 11.397], [1.563, 6.036, 7.126], [8.808, 6.312, 10.611], [0.049, 10.352, 11.049], [9.256, 2.443, 7.68], [2.486, 1.594, 9.12], [6.711, 9.245, 12.421], [8.118, 1.306, 7.569], [9.051, 3.069, 10.488], [2.208, 7.23, 14.713], [5.619, 5.34, 8.666], [2.976, 0.853, 11.48], [2.609, 0.221, 10.035], [9.653, 5.26, 12.862], [3.418, 9.474, 7.649], [2.366, 1.983, 13.795], [8.483, 7.932, 8.594], [5.104, 0.717, 13.04], [4.455, 5.193, 6.098], [5.246, 6.572, 5.736], [1.819, 4.564, 6.463], [5.364, 9.637, 13.228], [4.248, 5.209, 7.756], [1.808, 1.573, 12.351], [0.107, 2.658, 10.228], [1.888, 8.583, 18.688], [9.36, 2.691, 13.381], [0.328, 7.123, 9.059], [7.04, 5.414, 12.268], [8.301, 9.133, 12.698], [2.224, 2.75, 16.412], [0.644, 3.569, 8.967], [4.739, 2.2, 7.812], [10.146, 8.079, 6.685], [4.772, 8.794, 7.074], [8.489, 6.146, 12.175], [6.522, 4.073, 8.147], [7.016, 1.912, 6.535], [3.622, 9.763, 9.252], [6.17, 6.789, 8.194], [7.256, 1.411, 11.712], [5.922, 2.996, 7.056], [5.887, 7.631, 6.821], [7.661, 2.194, 10.338], [8.675, 8.676, 7.168], [0.593, 0.471, 12.459], [8.685, 10.321, 7.217], [1.145, 2.8, 11.472], [0.257, 4.085, 6.36], [2.465, 3.141, 6.984], [0.876, 3.972, 14.49], [2.119, 8.528, 7.502], [7.323, 1.287, 8.983], [10.026, 3.853, 7.813], [3.101, 0.407, 6.916], [5.366, 3.873, 5.796], [6.042, 4.445, 11.423], [0.922, 7.451, 7.565], [6.183, 1.921, 12.874], [5.453, 3.362, 12.533], [9.201, 5.213, 8.213], [1.459, 2.533, 15.041], [5.28, 5.363, 10.278], [3.167, 1.871, 7.664], [7.318, 8.254, 6.331], [9.687, 2.4, 24.075], [8.332, 9.404, 25.536], [3.082, 5.9, 25.546], [8.332, 5.9, 25.537], [9.7, 5.899, 24.068], [7.03, 4.148, 25.175], [9.7, 9.401, 24.067], [9.45, 4.08, 20.042], [8.969, 5.942, 21.894], [9.072, 1.008, 19.707], [1.785, 7.65, 25.175], [7.037, 7.651, 25.167], [4.261, 6.069, 21.955], [8.274, 0.664, 23.585], [5.882, 2.402, 25.603], [0.13, 2.323, 20.101], [5.392, 9.239, 20.251], [3.024, 4.142, 23.594], [1.203, 6.446, 20.812], [1.777, 0.652, 25.183], [8.618, 9.528, 17.814], [1.668, 9.399, 21.526], [6.328, 0.727, 19.668], [8.608, 2.068, 16.544], [7.723, 1.003, 18.134], [0.63, 2.4, 25.605], [5.553, 4.148, 23.791], [5.438, 2.547, 20.161], [2.802, 3.903, 17.936], [4.448, 5.9, 24.073], [0.304, 4.148, 23.792], [5.892, 5.905, 25.595], [4.147, 2.691, 18.667], [9.48, 2.39, 21.934], [3.036, 7.652, 23.591], [5.552, 0.654, 23.791], [4.435, 2.402, 24.082], [1.133, 3.77, 19.065], [2.839, 0.53, 21.534], [1.458, 5.958, 17.829], [5.893, 9.399, 25.597], [7.041, 1.956, 14.252], [5.562, 7.652, 23.779], [8.899, 5.487, 17.813], [7.03, 0.653, 25.174], [7.009, 2.354, 21.577], [4.447, 9.402, 24.075], [8.314, 7.821, 21.43], [3.073, 2.403, 25.563], [2.568, 7.712, 21.507], [8.274, 4.141, 23.586], [8.14, 4.052, 21.531], [0.64, 5.904, 25.599], [9.407, 9.441, 21.93], [3.081, 9.403, 25.547], [1.533, 1.936, 21.306], [0.304, 0.655, 23.792], [3.022, 0.664, 23.596], [1.901, 7.589, 16.749], [4.001, 7.666, 20.009], [1.779, 4.147, 25.182], [8.324, 2.402, 25.554], [4.025, 7.838, 16.701], [0.314, 7.651, 23.782], [6.983, 9.498, 21.474], [8.287, 7.652, 23.581], [8.114, 0.653, 21.496], [0.168, 5.634, 19.371], [5.655, 6.156, 18.405], [0.64, 9.398, 25.598], [3.695, 5.015, 19.578], [4.264, 9.401, 21.972], [7.238, 2.982, 18.429], [4.131, 8.663, 12.7], [8.864, 1.401, 14.669], [9.176, 7.394, 19.434], [5.239, 6.223, 16.63], [10.269, 1.062, 9.995], [5.001, 5.987, 20.28], [0.218, 1.472, 15.193], [3.778, 5.164, 16.653], [8.012, 4.076, 16.957], [8.74, 7.765, 17.597], [3.23, 5.944, 12.4], [8.949, 4.378, 15.296], [5.269, 9.648, 16.67], [1.114, 0.96, 18.675], [8.692, 10.126, 13.963], [3.565, 10.43, 19.628], [6.602, 0.408, 16.581], [5.443, 9.235, 14.786], [6.47, 4.706, 16.249], [2.29, 10.256, 18.135], [4.33, 2.043, 21.694], [10.214, 7.644, 16.625], [5.849, 8.977, 18.295], [6.464, 7.306, 20.612], [5.009, 6.424, 14.491], [7.286, 7.422, 16.613], [3.628, 7.084, 13.591], [1.692, 9.641, 16.504], [6.233, 4.555, 20.631]]}, "structure_after_r2SCAN": {"cell_angstrom": [10.5, 10.5, 31.0], "elements": "O Si O O O O Si O O O Si O O O Si O O Si O Si O Si O O O Si O Si Si O Si Si O O O O Si O O O O O Si O O O O O Si Si Si Si O O O O O O O O Si O O Si Si Si O O Si O Si O Hf O O O Hf Hf Hf O O O Hf Hf O O O Hf Hf O O Hf O O O O Hf O O Hf Hf Hf O O O O O O Hf O Hf O O O O O Hf O Hf Hf O Hf O Hf O O O O O O Hf O Hf O O O O O Hf Hf O O O O O O Nb O Nb O W O O Nb W O O Nb O O O O O O W O O O O O O W O O", "tags": "101011110110010110111010100010111101110000100001001010100100000101101100222222211122122112121111122112221122211121212121212121212211221212111211111111111111111111111111111111", "positions_angstrom": [[3.627, 0.215, 17.056], [9.276, 6.598, 9.112], [1.341, 9.675, 10.312], [2.996, 5.014, 5.395], [6.732, 3.478, 10.397], [8.524, 7.586, 12.961], [9.804, 4.107, 13.926], [9.202, 9.532, 11.391], [1.563, 6.036, 7.126], [8.783, 6.318, 10.605], [0.051, 10.342, 11.045], [9.256, 2.443, 7.68], [2.486, 1.594, 9.12], [6.667, 9.249, 12.413], [8.118, 1.306, 7.569], [9.074, 3.019, 10.491], [2.057, 7.296, 14.64], [5.619, 5.34, 8.666], [2.983, 0.843, 11.471], [2.602, 0.213, 10.03], [9.595, 5.268, 12.856], [3.418, 9.474, 7.649], [2.352, 1.969, 13.787], [8.483, 7.932, 8.594], [5.076, 0.728, 13.062], [4.455, 5.193, 6.098], [5.246, 6.572, 5.736], [1.819, 4.564, 6.463], [5.316, 9.64, 13.217], [4.248, 5.209, 7.756], [1.814, 1.561, 12.339], [0.127, 2.638, 10.216], [1.684, 8.562, 18.626], [9.326, 2.661, 13.305], [0.328, 7.123, 9.059], [6.989, 5.464, 12.272], [8.262, 9.16, 12.685], [2.143, 2.735, 16.373], [0.644, 3.569, 8.967], [4.739, 2.2, 7.812], [10.146, 8.079, 6.685], [4.772, 8.794, 7.074], [8.449, 6.173, 12.169], [6.522, 4.073, 8.147], [7.016, 1.912, 6.535], [3.622, 9.763, 9.252], [6.17, 6.789, 8.194], [7.198, 1.416, 11.691], [5.922, 2.996, 7.056], [5.887, 7.631, 6.821], [7.659, 2.199, 10.339], [8.675, 8.676, 7.168], [0.602, 0.459, 12.451], [8.685, 10.321, 7.217], [1.158, 2.789, 11.464], [0.257, 4.085, 6.36], [2.465, 3.141, 6.984], [0.84, 3.973, 14.408], [2.119, 8.528, 7.502], [7.323, 1.287, 8.983], [10.026, 3.853, 7.813], [3.101, 0.407, 6.916], [5.366, 3.873, 5.796], [6.031, 4.464, 11.416], [0.922, 7.451, 7.565], [6.141, 1.938, 12.859], [5.411, 3.369, 12.486], [9.201, 5.213, 8.213], [1.41, 2.545, 14.989], [5.256, 5.358, 10.269], [3.167, 1.871, 7.664], [7.318, 8.254, 6.331], [9.414, 2.391, 24.031], [8.059, 9.394, 25.491], [2.808, 5.89, 25.501], [8.058, 5.89, 25.493], [9.426, 5.889, 24.024], [6.757, 4.138, 25.13], [9.426, 9.392, 24.022], [9.254, 4.087, 19.992], [8.732, 5.941, 21.86], [8.832, 1.011, 19.66], [1.512, 7.64, 25.131], [6.763, 7.641, 25.122], [4.027, 6.062, 21.901], [8.0, 0.654, 23.541], [5.609, 2.393, 25.559], [-0.096, 2.317, 20.043], [5.153, 9.263, 20.201], [2.75, 4.133, 23.55], [0.986, 6.46, 20.691], [1.504, 0.642, 25.138], [8.439, 9.588, 17.682], [1.42, 9.388, 21.465], [6.085, 0.759, 19.651], [8.496, 2.021, 16.551], [7.473, 1.02, 18.094], [0.356, 2.391, 25.56], [5.279, 4.138, 23.746], [5.197, 2.574, 20.172], [2.648, 3.886, 17.903], [4.174, 5.891, 24.028], [0.03, 4.138, 23.748], [5.618, 5.896, 25.551], [3.922, 2.635, 18.657], [9.24, 2.386, 21.881], [2.762, 7.643, 23.547], [5.278, 0.645, 23.746], [4.162, 2.392, 24.038], [0.937, 3.748, 18.987], [2.578, 0.523, 21.493], [1.342, 5.926, 17.741], [5.619, 9.389, 25.552], [7.001, 2.019, 14.23], [5.289, 7.642, 23.734], [8.811, 5.458, 17.727], [6.757, 0.644, 25.13], [6.776, 2.364, 21.545], [4.173, 9.392, 24.03], [8.077, 7.816, 21.391], [2.8, 2.394, 25.519], [2.328, 7.71, 21.448], [8.001, 4.132, 23.542], [7.929, 4.055, 21.483], [0.367, 5.894, 25.555], [9.153, 9.436, 21.882], [2.808, 9.394, 25.502], [1.282, 1.935, 21.271], [0.03, 0.645, 23.747], [2.749, 0.654, 23.552], [1.73, 7.588, 16.674], [3.784, 7.661, 19.942], [1.505, 4.138, 25.137], [8.05, 2.393, 25.51], [3.87, 7.827, 16.658], [0.041, 7.641, 23.738], [6.739, 9.5, 21.418], [8.014, 7.643, 23.537], [7.869, 0.658, 21.449], [-0.005, 5.587, 19.242], [5.471, 6.155, 18.366], [0.366, 9.388, 25.554], [3.518, 4.991, 19.53], [4.01, 9.39, 21.914], [7.052, 3.006, 18.346], [4.066, 8.71, 12.66], [8.805, 1.433, 14.661], [8.905, 7.415, 19.36], [5.103, 6.208, 16.574], [10.318, 1.041, 9.966], [4.793, 6.01, 20.24], [0.15, 1.514, 15.165], [3.681, 5.115, 16.615], [7.897, 4.055, 16.899], [8.563, 7.822, 17.545], [3.052, 6.028, 12.304], [8.896, 4.258, 15.253], [5.073, 9.659, 16.634], [0.871, 0.945, 18.633], [8.632, 10.156, 13.948], [3.329, 10.428, 19.583], [6.327, 0.494, 16.543], [5.364, 9.204, 14.77], [6.394, 4.753, 16.165], [2.06, 10.244, 18.088], [4.075, 2.036, 21.667], [10.068, 7.651, 16.613], [5.704, 9.003, 18.257], [6.234, 7.306, 20.58], [4.816, 6.412, 14.424], [7.12, 7.413, 16.578], [3.477, 7.134, 13.515], [1.496, 9.646, 16.442], [6.031, 4.573, 20.602]]}, "run_times": ["melt and quench of 2 cells with the learned potential PET-MAD, 64 runs (174 atoms): 2,181 to 5,642 s each on 4 vCPUs (AMD EPYC, Intel Xeon).", "r²SCAN relaxation, 128 runs (174 atoms): 111 to 949 s each on 16 vCPUs (AMD EPYC, Intel Xeon).", "HSE06 single point, 4 runs (174 atoms): 442 to 530 s each on 16 vCPUs (AMD EPYC)."]}